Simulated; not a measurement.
{"reaction": "ScCl2(OiPr) → ScCl2 + OiPr", "what": "Loss of OiPr from dichloro(isopropoxo)scandium as a radical, in the gas", "ligands": {"OiPr": "isopropoxo"}, "about": "Each species is calculated as one uncharged molecule in vacuum, in its lowest form found, whatever its form in a real solid, liquid or vapour. Molecules are chosen to fill series, and some have never been made.", "series": ["Loss of OiPr from MCl2(OiPr) as a radical, in the gas", "Loss of X from ScCl2X as a radical, in the gas", "Loss of OiPr from Sc(OiPr)Z2 as a radical, in the gas"], "method": {"program": "The DFT code, in Gaussian basis sets, with all electrons and scalar relativity (X2C).", "structures": "Shapes, conformers and spins were searched with the learned potential OrbMol-v2. The lowest few of each spin were then relaxed in PBE0-D3(BJ), which also gave the harmonic vibrations. That used x2c-TZVPPall on C and H, and the energies' basis on other atoms.", "energies": "Single points on those structures, each with a search for lower electronic states, in x2c-TZVPPall (quadruple zeta from K on) with added diffuse functions, and with no counterpoise correction. Open shells are unrestricted, and so is a singlet where that lowers it. Each species has the spin that is lowest in ωB97M-V, which is the main method. ωB97M(2) is a double hybrid. Its second-order term can fail badly for a partly filled d shell, above all in the first row.", "CCSD(T)": "On restricted Hartree–Fock orbitals, in x2c-TZVPPall, plus MP2's change on going to x2c-QZVPPall with added diffuse functions. Hf to Hg instead have cc-pwCVTZ-PP and cc-pwCVQZ-PP, with core potentials. The valence is correlated, with any shells just under it, and the rest is frozen. It isn't extrapolated to a complete basis.", "thermal_terms": "An ideal gas at 1 bar, of rigid rotors with PBE0-D3(BJ)'s unscaled harmonic vibrations. The entropy of modes under about 100 cm⁻¹ is damped by Grimme's formula. Only one conformer counts, so entropies and free energies of floppy molecules are rough. All the methods share these terms, and the spin–orbit shift.", "charges_and_bond_orders": "Intrinsic charges and spin populations come from the DFT code's own form of intrinsic atomic orbitals, and bond orders are Wiberg–Mayer indices in similar orbitals.", "spin_orbit_coupling": "Only degenerate radicals' first-order lowering is counted, from their PBE0 orbitals, or for a free atom from the DFT code's built-in PBE atom."}, "check_against_measurements": "This reaction counts as unchecked, as the check had too few cases like it. On 30 measured transition metals' bond enthalpies (nearly all to F, Cl or methyl, and none of them to Zr or Hf), ωB97M-V is off by a mean of 18 kJ/mol (4.8%), and passes the marks that were set beforehand.", "check_of_the_search": "Of 139 random reactions that were searched again, with 2.5 times the effort and other random starts, 0 of 263 species and 2 of 32 saddles came out over 4 kJ/mol lower. The largest fall in a barrier was 41 kJ/mol (13%). The reaction enthalpies moved by a mean of 0.1 kJ/mol (0.04%). That leaves out 1 whose repeat hadn't ended.", "doubts": ["Some of these results are doubtful; see the notes after them."], "products_less_reactants": {"enthalpy_at_298_K_kJ_per_mol": {"ωB97M-V": 485.6, "PBE0-D3(BJ)": 477.7, "r²SCAN-D4": 480.9, "ωB97M(2)": 501.2, "CCSD(T)": 514.1}, "agreement": "The 5 values agree on its sign. They span 36 kJ/mol, or 7% of ωB97M-V's.", "its_parts_kJ_per_mol": {"ωB97M-V electronic energy": 496.2, "spin–orbit shift": 0.0, "PBE0-D3(BJ) zero-point energy": -10.4, "heating to 298 K": -0.3}, "PBE0-D3(BJ)_entropy_at_298_K_J_per_mol_K": 159, "ωB97M-V_Gibbs_energy_at_1_bar_kJ_per_mol": {"298 K": 438, "500 K": 403, "700 K": 368}, "D3(BJ)_dispersion's_part_of_PBE0's_value_kJ_per_mol": 9.4}, "the_broken_bond_in_PBE0-D3(BJ)": {"ligand": "OiPr", "distances_Å": {"Sc–O": 1.815}, "bond_order": 1.08, "relaxed_force_constant_N_per_m": 413, "ligand's_intrinsic_charge_e": -0.34, "ligand's_Bader_charge_e": -0.6, "electronic_energy_to_part_the_unrelaxed_fragments_kJ_per_mol": 496, "their_relaxation_afterwards_kJ_per_mol": {"the rest": -3, "the ligand": -5}}, "ceilings_on_the_rate": {"method": "A rough ceiling, as no path was searched: the equilibrium constant, times the rate at which the two products would rejoin if every collision of hard spheres 5 Å across did so, and at most kT/h. A barrier to rejoining, a change of spin or the need to line up makes the real rate lower, perhaps by powers of ten. It's the forward rate alone, in the high-pressure limit, so a small molecule at a reactor's pressure can be far slower, and a surface far faster. The rates aren't checked against measurements, and an error of 10 kJ/mol changes one 8-fold at 300 °C. The methods share their entropies, whose error can be tenfold too, and isn't in the spread.", "200 °C": {"log10_of_the_rate_per_s": {"ωB97M-V": -35.3, "PBE0-D3(BJ)": -34.4, "r²SCAN-D4": -34.7, "ωB97M(2)": -37.0, "CCSD(T)": -38.4}, "spread_across_methods_in_powers_of_ten": 4.0, "in_ωB97M-V": {"set_by": "the products' parting", "ΔH_kJ_per_mol": 484, "log10_of_the_prefactor_of_exp(−ΔH/RT)_per_s": 18.2}}, "300 °C": {"log10_of_the_rate_per_s": {"ωB97M-V": -25.9, "PBE0-D3(BJ)": -25.1, "r²SCAN-D4": -25.4, "ωB97M(2)": -27.3, "CCSD(T)": -28.4}, "spread_across_methods_in_powers_of_ten": 3.3, "in_ωB97M-V": {"set_by": "the products' parting", "ΔH_kJ_per_mol": 483, "log10_of_the_prefactor_of_exp(−ΔH/RT)_per_s": 18.1}}, "400 °C": {"log10_of_the_rate_per_s": {"ωB97M-V": -19.2, "PBE0-D3(BJ)": -18.6, "r²SCAN-D4": -18.9, "ωB97M(2)": -20.5, "CCSD(T)": -21.5}, "spread_across_methods_in_powers_of_ten": 2.8, "in_ωB97M-V": {"set_by": "the products' parting", "ΔH_kJ_per_mol": 481, "log10_of_the_prefactor_of_exp(−ΔH/RT)_per_s": 18.1}}}, "species": [{"species": "ScCl2(OiPr)", "name": "dichloro(isopropoxo)scandium", "formula": "C3H7Cl2OSc", "spin": "singlet", "starts_relaxed": {"by the learned potential": 32, "by DFT, until clearly higher": 2}, "in_PBE0-D3(BJ)": {"bonds_to_the_centre": [{"ligand": "Cl", "count": 2, "distances_Å": {"Sc–Cl": 2.305}, "bond_order": 0.83, "relaxed_force_constant_N_per_m": 198, "ligand's_intrinsic_charge_e": -0.51}, {"ligand": "OiPr", "count": 1, "distances_Å": {"Sc–O": 1.815}, "bond_order": 1.08, "relaxed_force_constant_N_per_m": 413, "ligand's_intrinsic_charge_e": -0.34}], "angles_degrees": {"Cl–Sc–Cl": [123], "Cl–Sc–O": [118]}, "centre's_charge_e": {"intrinsic": 1.35, "Bader": 2.04}, "dipole_moment_D": 3.68, "highest_filled_level_eV": -8.44, "orbital_gap_eV": 6.01, "zero_point_energy_kJ_per_mol": 263.6, "entropy_at_298_K_J_per_mol_K": 441, "strongest_harmonic_infrared_bands_[cm⁻¹,km/mol]": [[465, 226], [602, 82], [1060, 146], [1183, 98], [1204, 386]], "atoms_Å": "Sc 0.000 0.000 0.000; Cl -1.824 1.212 0.717; Cl 1.056 -1.590 1.292; C 2.634 0.121 -2.961; C 1.153 0.441 -2.973; C 0.379 -0.440 -3.934; O 0.626 0.294 -1.678; H 3.066 0.269 -3.953; H 3.163 0.766 -2.258; H 2.794 -0.917 -2.665; H 1.014 1.490 -3.264; H 0.504 -1.491 -3.665; H 0.740 -0.302 -4.955; H -0.684 -0.196 -3.910"}}, {"species": "ScCl2", "name": "scandium dichloride", "formula": "Cl2Sc", "spin": "doublet", "⟨S²⟩_in_ωB97M-V": 0.751, "starts_relaxed": {"by the learned potential": 8, "by DFT, until clearly higher": 3}, "in_PBE0-D3(BJ)": {"bonds_to_the_centre": [{"ligand": "Cl", "count": 2, "distances_Å": {"Sc–Cl": 2.284}, "bond_order": 0.89, "relaxed_force_constant_N_per_m": 189, "ligand's_intrinsic_charge_e": -0.49}], "angles_degrees": {"Cl–Sc–Cl": [135]}, "centre's_charge_e": {"intrinsic": 0.98, "Bader": 1.46}, "centre's_intrinsic_spin_population": 1.03, "dipole_moment_D": 3.52, "highest_filled_level_eV": -5.46, "orbital_gap_eV": 2.85, "zero_point_energy_kJ_per_mol": 5.2, "entropy_at_298_K_J_per_mol_K": 300, "strongest_harmonic_infrared_bands_[cm⁻¹,km/mol]": [[350, 75], [462, 177]], "atoms_Å": "Sc 0.000 0.000 0.000; Cl 2.242 -0.283 -0.335; Cl -1.872 -0.150 -1.300"}}, {"species": "OiPr", "name": "isopropoxyl radical", "formula": "C3H7O", "smiles": "CC(C)[O]", "spin": "doublet", "⟨S²⟩_in_ωB97M-V": 0.754}], "notes_on_the_results": {"doubts": ["ωB97M-V's reaction energy is 29 kJ/mol below CCSD(T)'s 525 (both electronic), so the main value is unsure."]}, "run_times": ["search over shapes, conformers and spins, with the learned potential OrbMol-v2, 3 runs (3 to 14 atoms): 13 to 65 s each on 4 vCPUs (AMD EPYC).", "PBE0-D3(BJ) relaxations and vibrations, in the DFT code (14 atoms): 238 s on 8 vCPUs (AMD EPYC).", "single points in four functionals, with PBE0's charges and bond orders, in the DFT code (14 atoms): 120 s on 8 vCPUs (AMD EPYC).", "PBE0-D3(BJ) relaxations and vibrations, in the DFT code, 2 runs (3 to 11 atoms): 35 to 293 s each on 4 vCPUs (AMD EPYC).", "single points in four functionals, with PBE0's charges and bond orders, in the DFT code, 2 runs (3 to 11 atoms): 49 to 111 s each on 4 vCPUs (AMD EPYC).", "CCSD(T) in a triple-zeta basis, and MP2 in a quadruple-zeta one, in the DFT code (14 atoms): 279 s on 16 vCPUs (AMD EPYC).", "CCSD(T) in a triple-zeta basis, and MP2 in a quadruple-zeta one, in the DFT code (3 atoms): 61 s on 4 vCPUs (AMD EPYC).", "CCSD(T) in a triple-zeta basis, and MP2 in a quadruple-zeta one, in the DFT code (11 atoms): 95 s on 8 vCPUs (AMD EPYC).", "PBE0-D3(BJ) single points of the two unrelaxed fragments, in the DFT code (3 atoms): 18 s on 4 vCPUs (AMD EPYC)."]}